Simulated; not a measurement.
{"formula": "VCr4Ir5", "space_group": "P4/mmm", "property": "Mössbauer parameters", "of": {"nucleus": "193Ir"}, "method": {"name": "r²SCAN", "program": "dft", "known_error": "These runs use the DFT code's usual PAW data, as the ground state did."}, "notes": ["The hyperfine field rests on the calculated magnetic order, leaves out its orbital and dipolar parts, which can be as large, and isn't given as a value. It has hardly been tested at this nucleus, and may be several times off.", "Spin–orbit coupling is left out, which can move the gradients at and beside Ir. In our tests it moved some heavy elements' by next to nothing, and Bi's in Bi₂Se₃ by over half.", "The gradients are those of the magnetic state, whose order, uneven filling of the orbitals or slight distortion can give a site a gradient or an asymmetry that the structure's symmetry forbids.", "The remaining notes are on the crystal's structure and ground state.", "r²SCAN puts the magnetic metals Cr, Fe and Co too low in energy beside many of their compounds, so one that has been made can seem unstable, most of all where that element is among its competing phases.", "r²SCAN can give a metal moments that are too large, or that the real one lacks, and can choose the wrong order.", "r²SCAN's large moments on Cr made several metals' volumes over 5% too large in our tests."], "caution": "The crystal's structure or ground state is in some doubt; see the notes after the results.", "values": {"sites": {"Ir1": {"isomer_shift_mm_per_s": 1.15, "quadrupole_splitting_mm_per_s": 1.35, "Vzz_1e21_V_per_m2": 8.72, "asymmetry": 0, "Vzz_axis": "along c", "contact_hyperfine_field_T": null}, "Ir2": {"isomer_shift_mm_per_s": 1.29, "quadrupole_splitting_mm_per_s": 2.04, "Vzz_1e21_V_per_m2": 13.2, "asymmetry": 0, "Vzz_axis": "along c", "contact_hyperfine_field_T": null}, "Ir3": {"isomer_shift_mm_per_s": 1.12, "quadrupole_splitting_mm_per_s": 1.15, "Vzz_1e21_V_per_m2": 7.44, "asymmetry": 0, "Vzz_axis": "along c", "contact_hyperfine_field_T": null}}, "mean_isomer_shift_mm_per_s": 1.19}, "structure": {"cell": {"a": 2.72, "c": 18.427}, "sites": [["V", "1a", 0, 0, 0], ["Cr", "2g", 0, 0, 0.1996], ["Cr", "2g", 0, 0, 0.3999], ["Ir", "1d", 0.5, 0.5, 0.5], ["Ir", "2h", 0.5, 0.5, 0.0976], ["Ir", "2h", 0.5, 0.5, 0.2996]], "relaxed_in": "r²SCAN", "starting_structure": "a calculated one from the Alexandria database"}, "ground_state": {"method": "r²SCAN", "program": "dft", "energy_above_hull_meV_per_atom": 20, "magnetic_order": "antiferromagnetic", "kind_of_order_is_decided_in_this_method": false}, "notes_on_the_results": {"notes": ["The parameters are for atoms at rest. Velocities are for the γ ray of 73 keV. The splitting has the sign of eQVzz, for the ground level's tabulated quadrupole moment Q of +751 mb (Stone, IAEA, INDC(NDS)-0833, 2021). A site's number counts its element's sites in the structure's order.", "At Ir1 the calculation gives a contact hyperfine field of zero.", "At Ir2 the calculation gives a contact hyperfine field of zero.", "At Ir3 the calculation gives a contact hyperfine field of zero.", "By Löwdin's projections in the DFT code, Ir1's d orbitals hold 7.96 electrons, and dxy + dx²−y² − (dxz + dyz)/2 − dz² is −0.08, with z along the axis of Vzz; Ir2's d orbitals hold 7.95 electrons, and dxy + dx²−y² − (dxz + dyz)/2 − dz² is −0.06, with z along the axis of Vzz; Ir3's d orbitals hold 7.95 electrons, and dxy + dx²−y² − (dxz + dyz)/2 − dz² is −0.08, with z along the axis of Vzz. These counts move charge from anions to cations, so they compare only between sites with like neighbours, and to about 0.03 electron. A positive imbalance makes Vzz more positive, but uneven p orbitals, which aren't counted, often outweigh it.", "The isomer shift is against Ir metal, from the density at the nucleus by a straight line that is fitted to the measured shifts of 7 sites. So few sites make the known error itself unsure, and five of them are complex ions, which we calculated in salts of our own choice.", "The remaining notes are on the crystal's structure and ground state.", "The magnetic order is undecided, since the lowest states are too close to rank with confidence."]}, "run_times": {"this_property": ["r²SCAN single point with electric field gradients (20 atoms, 676 k-points, spin-polarised): 82 s on 16 vCPUs (Intel Xeon).", "r²SCAN single point with electric field gradients on a coarser k-mesh as a check (20 atoms, 324 k-points, spin-polarised): 2.7 min on 4 vCPUs (Intel Xeon).", "r²SCAN single point (20 atoms, 324 k-points, spin-polarised): 57 s on 16 vCPUs (Intel Xeon).", "Together these used 48 vCPU-minutes."]}}